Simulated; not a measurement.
{"formula": "K3Hg11", "space_group": "Immm", "property": "plasma frequency and Fermi velocity", "method": {"name": "r²SCAN", "program": "The DFT code and BoltzTraP2 26.3.1", "known_error": "In our tests on 28 metals, its plasma frequencies missed the measured ones by 13% in the median and were mostly too high, most of all in the magnets Fe and FeSn, at 1.7 and 2.6 times the measured."}, "notes": ["BoltzTraP2 interpolated the bands from 4246 irreducible k-points. The sums over the Fermi surface are at 300 K, without spin–orbit coupling. The plasma frequency is Drude's, unscreened. All electrons are taken to have one mean free path λ, which isn't calculated. Correlations that make electrons heavier are left out."], "caution": "The crystal's structure or ground state is in some doubt; see the notes after the results.", "values": {"plasma_frequency_eV": 3.25, "rms_fermi_velocity_1e5_m_per_s": 5.95, "resistivity_times_mean_free_path_1e-16_ohm_m2": 30.2, "lowest_plasma_frequency_eV": 2.8, "highest_plasma_frequency_eV": 3.56, "resistivity_times_mean_free_path_along_best_axis_1e-16_ohm_m2": 27.0, "resistivity_times_mean_free_path_along_worst_axis_1e-16_ohm_m2": 35.1}, "structure": {"cell": {"a": 5.199, "b": 10.525, "c": 15.074}, "sites": [["K", "2a", 0, 0, 0], ["K", "4i", 0, 0, 0.3018], ["Hg", "2d", 0.5, 0, 0.5], ["Hg", "4h", 0, 0.1954, 0.5], ["Hg", "8l", 0, 0.2886, 0.1384], ["Hg", "8l", 0, 0.3593, 0.3344]], "relaxed_in": "r²SCAN", "starting_structure": "a measured one from the Crystallography Open Database"}, "ground_state": {"method": "r²SCAN", "program": "dft", "energy_above_hull_meV_per_atom": 9, "magnetic_order": "none"}, "notes_on_the_results": {"notes": ["The plasma frequency is 3.56 eV along a, 3.33 along c and 2.80 along b, with a root mean square of 3.25. On their own k-mesh, these sums have 0.34 states per eV and atom at the Fermi level.", "The resistivity times λ is 27.0 × 10⁻¹⁶ Ω m² along a, 29.6 along c and 35.1 along b, with a harmonic mean of 30.2.", "The remaining notes are on the crystal's structure and ground state.", "Its volume ends 8% larger than in the measured structure from which it began, which is beyond the usual error."]}, "run_times": {"this_property": ["r²SCAN single point with band energies, 12 runs (14 atoms, 135 k-points): from 13 s (bands at 40 k-points) to 2.5 min (bands at 2,123 k-points) on 16 vCPUs (AMD EPYC), summing to 13 min.", "BoltzTraP2, band interpolation and Boltzmann transport, 5 runs (14 atoms, 6 bands): from 3 s (40 irreducible k-points) to 13 s (1,513 irreducible k-points) on 4 vCPUs (Intel Xeon), summing to 29 s.", "BoltzTraP2, band interpolation and Boltzmann transport (14 atoms, 6 bands, 4,246 irreducible k-points): 2.5 min on 32 vCPUs (AMD EPYC).", "Together these used 5.0 vCPU-hours."]}}